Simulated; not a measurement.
{"reaction": "IrCp(CO)(thf) → IrCp(CO) + THF", "what": "Loss of thf from carbonyl(cyclopentadienyl)(tetrahydrofuran)iridium as a neutral molecule, in the gas", "ligands": {"Cp": "cyclopentadienyl", "CO": "carbonyl", "thf": "tetrahydrofuran"}, "about": "Each species is calculated as one uncharged molecule in vacuum, in its lowest form found, whatever its form in a real solid, liquid or vapour. Molecules are chosen to fill series, and some have never been made.", "series": ["Loss of thf from MCp(CO)(thf) as a neutral molecule, in the gas", "Loss of L from IrCp(CO)L as a neutral molecule, in the gas"], "method": {"program": "The DFT code, in Gaussian basis sets, with all electrons and scalar relativity (X2C).", "structures": "Shapes, conformers and spins were searched with the learned potential OrbMol-v2. The lowest few of each spin were then relaxed in PBE0-D3(BJ), which also gave the harmonic vibrations. That used x2c-TZVPPall on C and H, and the energies' basis on other atoms.", "energies": "Single points on those structures, each with a search for lower electronic states, in x2c-TZVPPall (quadruple zeta from K on) with added diffuse functions, and with no counterpoise correction. Open shells are unrestricted, and so is a singlet where that lowers it. Each species has the spin that is lowest in ωB97M-V, which is the main method. ωB97M(2) is a double hybrid. Its second-order term can fail badly for a partly filled d shell, above all in the first row.", "CCSD(T)": "On restricted Hartree–Fock orbitals, in x2c-TZVPPall, plus MP2's change on going to x2c-QZVPPall with added diffuse functions. Hf to Hg instead have cc-pwCVTZ-PP and cc-pwCVQZ-PP, with core potentials. The valence is correlated, with any shells just under it, and the rest is frozen. It isn't extrapolated to a complete basis.", "thermal_terms": "An ideal gas at 1 bar, of rigid rotors with PBE0-D3(BJ)'s unscaled harmonic vibrations. The entropy of modes under about 100 cm⁻¹ is damped by Grimme's formula. Only one conformer counts, so entropies and free energies of floppy molecules are rough. All the methods share these terms, and the spin–orbit shift.", "charges_and_bond_orders": "Intrinsic charges and spin populations come from the DFT code's own form of intrinsic atomic orbitals, and bond orders are Wiberg–Mayer indices in similar orbitals.", "spin_orbit_coupling": "Its shift is that of self-consistent two-component PBE0, in a triple-zeta basis with spin–orbit core potentials on heavy atoms. A light degenerate radical has its first-order lowering instead, and a free F, Cl or Br atom has its hydride's shift plus that lowering (an atom's from the DFT code's built-in PBE atom)."}, "check_against_measurements": "This reaction counts as unchecked, as the check had too few cases like it. On 25 measured binding enthalpies of neutral ligands (mostly CO on transition metals, and amines and ethers on group 13), ωB97M-V is off by a mean of 13 kJ/mol (12%), and misses the marks that were set beforehand.", "check_of_the_search": "Of 139 random reactions that were searched again, with 2.5 times the effort and other random starts, 0 of 263 species and 2 of 32 saddles came out over 4 kJ/mol lower. The largest fall in a barrier was 41 kJ/mol (13%). The reaction enthalpies moved by a mean of 0.1 kJ/mol (0.04%). That leaves out 1 whose repeat hadn't ended.", "doubts": ["Some of these results are doubtful; see the notes after them."], "products_less_reactants": {"enthalpy_at_298_K_kJ_per_mol": {"ωB97M-V": 105.3, "PBE0-D3(BJ)": 97.1, "r²SCAN-D4": 94.2, "ωB97M(2)": 126.0, "CCSD(T)": 117.6}, "agreement": "The 5 values agree on its sign. They span 32 kJ/mol, or 30% of ωB97M-V's.", "its_parts_kJ_per_mol": {"ωB97M-V electronic energy": 120.0, "spin–orbit shift": -7.0, "PBE0-D3(BJ) zero-point energy": -7.0, "heating to 298 K": -0.7}, "PBE0-D3(BJ)_entropy_at_298_K_J_per_mol_K": 182, "ωB97M-V_Gibbs_energy_at_1_bar_kJ_per_mol": {"298 K": 51, "500 K": 12, "700 K": -26}, "D3(BJ)_dispersion's_part_of_PBE0's_value_kJ_per_mol": 18.3}, "the_broken_bond_in_PBE0-D3(BJ)": {"ligand": "thf", "distances_Å": {"Ir–O": 2.136}, "bond_order": 0.29, "relaxed_force_constant_N_per_m": 140, "ligand's_intrinsic_charge_e": 0.18, "ligand's_Bader_charge_e": 0.1, "electronic_energy_to_part_the_unrelaxed_fragments_kJ_per_mol": 133, "their_relaxation_afterwards_kJ_per_mol": {"the rest": -19, "the ligand": -3}}, "ceilings_on_the_rate": {"method": "A rough ceiling, as no path was searched: the equilibrium constant, times the rate at which the two products would rejoin if every collision of hard spheres 5 Å across did so, and at most kT/h. A barrier to rejoining, a change of spin or the need to line up makes the real rate lower, perhaps by powers of ten. It's the forward rate alone, in the high-pressure limit, so a small molecule at a reactor's pressure can be far slower, and a surface far faster. The rates aren't checked against measurements, and an error of 10 kJ/mol changes one 8-fold at 300 °C. The methods share their entropies, whose error can be tenfold too, and isn't in the spread.", "200 °C": {"log10_of_the_rate_per_s": {"ωB97M-V": 7.8, "PBE0-D3(BJ)": 8.7, "r²SCAN-D4": 9.0, "ωB97M(2)": 5.5, "CCSD(T)": 6.4}, "spread_across_methods_in_powers_of_ten": 3.5, "in_ωB97M-V": {"set_by": "the products' parting", "ΔH_kJ_per_mol": 103, "log10_of_the_prefactor_of_exp(−ΔH/RT)_per_s": 19.2}}, "300 °C": {"log10_of_the_rate_per_s": {"ωB97M-V": 9.8, "PBE0-D3(BJ)": 10.6, "r²SCAN-D4": 10.9, "ωB97M(2)": 8.0, "CCSD(T)": 8.7}, "spread_across_methods_in_powers_of_ten": 2.9, "in_ωB97M-V": {"set_by": "the products' parting", "ΔH_kJ_per_mol": 101, "log10_of_the_prefactor_of_exp(−ΔH/RT)_per_s": 19.1}}, "400 °C": {"log10_of_the_rate_per_s": {"ωB97M-V": 11.3, "PBE0-D3(BJ)": 11.9, "r²SCAN-D4": 12.1, "ωB97M(2)": 9.7, "CCSD(T)": 10.3}, "spread_across_methods_in_powers_of_ten": 2.5, "in_ωB97M-V": {"set_by": "the products' parting", "ΔH_kJ_per_mol": 100, "log10_of_the_prefactor_of_exp(−ΔH/RT)_per_s": 19.0}}}, "species": [{"species": "IrCp(CO)(thf)", "name": "carbonyl(cyclopentadienyl)(tetrahydrofuran)iridium", "formula": "C10H13IrO2", "spin": "singlet", "spins_tried": ["singlet", "triplet"], "starts_relaxed": {"by the learned potential": 37, "by DFT, until clearly higher": 3}, "in_PBE0-D3(BJ)": {"bonds_to_the_centre": [{"ligand": "Cp", "count": 1, "binds": "by 5 of its 5 possible donor atoms", "distances_Å": {"Ir–C": [2.156, 2.156, 2.289, 2.303, 2.303]}, "sum_of_those_bonds'_orders": 1.39, "ligand's_intrinsic_charge_e": -0.46}, {"ligand": "CO", "count": 1, "distances_Å": {"Ir–C": 1.806}, "bond_order": 1.37, "relaxed_force_constant_N_per_m": 487, "ligand's_intrinsic_charge_e": -0.28}, {"ligand": "thf", "count": 1, "distances_Å": {"Ir–O": 2.136}, "bond_order": 0.29, "relaxed_force_constant_N_per_m": 140, "ligand's_intrinsic_charge_e": 0.18}], "angles_degrees": {"C–Ir–Cp": [140], "C–Ir–O": [91], "Cp–Ir–O": [130]}, "centre's_charge_e": {"intrinsic": 0.56, "Bader": 0.51}, "dipole_moment_D": 4.64, "highest_filled_level_eV": -4.58, "orbital_gap_eV": 4.02, "zero_point_energy_kJ_per_mol": 556.2, "entropy_at_298_K_J_per_mol_K": 491, "strongest_harmonic_infrared_bands_[cm⁻¹,km/mol]": [[780, 60], [946, 92], [1096, 40], [2016, 994], [3097, 31]], "atoms_Å": "Ir 0.000 0.000 0.000; C 1.372 1.380 1.232; C 1.156 0.103 1.817; C -0.249 -0.015 2.141; C -0.896 1.192 1.756; C 0.093 1.993 1.122; H 2.312 1.791 0.904; H 1.915 -0.626 2.052; H -0.704 -0.845 2.657; H -1.936 1.437 1.886; H -0.095 2.946 0.649; C -0.009 -1.692 -0.632; O -0.019 -2.773 -1.059; C -0.275 1.193 -4.215; C -1.774 1.075 -3.869; C -1.791 0.440 -2.487; O -0.505 0.755 -1.933; C 0.434 0.599 -3.007; H -0.014 0.655 -5.125; H 0.006 2.237 -4.353; H -2.243 2.058 -3.851; H -2.317 0.461 -4.586; H -2.536 0.837 -1.802; H -1.892 -0.648 -2.530; H 1.347 1.108 -2.706; H 0.646 -0.466 -3.132"}}, {"species": "IrCp(CO)", "name": "carbonyl(cyclopentadienyl)iridium", "formula": "C6H5IrO", "spin": "triplet", "⟨S²⟩_in_ωB97M-V": 2.006, "spins_tried": ["singlet", "triplet"], "electronic_energies_of_other_low_spins_over_this_one_kJ_per_mol": {"broken-symmetry singlet (a mixture of spins, with ⟨S²⟩ = 0.63 in ωB97M-V)": {"ωB97M-V": 8.4, "PBE0-D3(BJ)": 7.5, "r²SCAN-D4": 9.2, "ωB97M(2)": 5.5}}, "starts_relaxed": {"by the learned potential": 82, "by DFT, until clearly higher": 2}, "in_PBE0-D3(BJ)": {"bonds_to_the_centre": [{"ligand": "Cp", "count": 1, "binds": "by 5 of its 5 possible donor atoms", "distances_Å": {"Ir–C": [2.229, 2.241, 2.242, 2.26, 2.26]}, "sum_of_those_bonds'_orders": 1.54, "ligand's_intrinsic_charge_e": -0.31}, {"ligand": "CO", "count": 1, "distances_Å": {"Ir–C": 1.846}, "bond_order": 1.23, "relaxed_force_constant_N_per_m": 412, "ligand's_intrinsic_charge_e": -0.17}], "angles_degrees": {"C–Ir–Cp": [141]}, "centre's_charge_e": {"intrinsic": 0.48, "Bader": 0.36}, "centre's_intrinsic_spin_population": 1.3, "dipole_moment_D": 3.27, "highest_filled_level_eV": -5.59, "orbital_gap_eV": 2.76, "zero_point_energy_kJ_per_mol": 241.9, "entropy_at_298_K_J_per_mol_K": 377, "strongest_harmonic_infrared_bands_[cm⁻¹,km/mol]": [[531, 17], [543, 12], [825, 65], [1023, 26], [2082, 1202]], "atoms_Å": "Ir 0.000 0.000 0.000; C 2.228 -0.115 0.357; C 1.585 -1.145 1.095; C 0.714 -0.533 2.043; C 0.826 0.880 1.889; C 1.759 1.138 0.847; H 2.937 -0.258 -0.443; H 1.730 -2.204 0.956; H 0.101 -1.047 2.766; H 0.293 1.625 2.457; H 2.049 2.111 0.486; C -0.408 0.523 -1.723; O -0.599 0.874 -2.799"}}, {"species": "THF", "name": "tetrahydrofuran", "formula": "C4H8O", "smiles": "C1CCOC1", "spin": "singlet"}], "notes_on_the_results": {"doubts": ["In ωB97M-V the broken-symmetry singlet (a mixture of spins, with ⟨S²⟩ = 0.63 in ωB97M-V) of IrCp(CO) is only 8 kJ/mol higher, which is too little to be sure of its spin."]}, "run_times": ["search over shapes, conformers and spins, with the learned potential OrbMol-v2, 3 runs (13 to 26 atoms): 16 to 153 s each on 4 vCPUs (AMD EPYC, Intel Xeon).", "PBE0-D3(BJ) relaxations and vibrations, in the DFT code (26 atoms): 641 s on 16 vCPUs (AMD EPYC).", "single points in four functionals, with PBE0's charges and bond orders, in the DFT code (26 atoms): 260 s on 16 vCPUs (AMD EPYC).", "PBE0-D3(BJ) relaxations and vibrations, in the DFT code (13 atoms): 584 s on 8 vCPUs (AMD EPYC).", "single points in four functionals, with PBE0's charges and bond orders, in the DFT code, 2 runs (13 atoms): 211 to 322 s each on 8 vCPUs (AMD EPYC).", "PBE0-D3(BJ) relaxations and vibrations, in the DFT code (13 atoms): 22 s on 4 vCPUs (AMD EPYC).", "single points in four functionals, with PBE0's charges and bond orders, in the DFT code (13 atoms): 46 s on 4 vCPUs (AMD EPYC).", "PBE0 single points without and with spin–orbit coupling, in the DFT code (26 atoms): 21 s on 8 vCPUs (AMD EPYC).", "CCSD(T) in a triple-zeta basis, and MP2 in a quadruple-zeta one, in the DFT code (26 atoms): 76 s on one H100.", "PBE0 single points without and with spin–orbit coupling, in the DFT code, 2 runs (13 atoms): 5 to 84 s each on 4 vCPUs (AMD EPYC).", "CCSD(T) in a triple-zeta basis, and MP2 in a quadruple-zeta one, in the DFT code, in which at least one calculation stopped for want of memory (13 atoms): 195 s on 16 vCPUs (AMD EPYC).", "CCSD(T) in a triple-zeta basis, and MP2 in a quadruple-zeta one, in the DFT code (13 atoms): 778 s on 32 vCPUs (AMD EPYC).", "CCSD(T) in a triple-zeta basis, and MP2 in a quadruple-zeta one, in the DFT code (13 atoms): 18 s on 16 vCPUs (AMD EPYC).", "PBE0-D3(BJ) single points of the two unrelaxed fragments, in the DFT code (13 atoms): 12 s on 8 vCPUs (AMD EPYC)."]}